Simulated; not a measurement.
{"formula": "FeBO3", "space_group": "R-3c", "property": "relaxed structure and ground state", "method": {"name": "r²SCAN", "program": "VASP 6.6.1", "in_general": "The crystal is relaxed with density functional theory in VASP, a plane-wave PAW code, using r²SCAN, a meta-GGA functional, with spin. DFT starts from a learned potential's guess (PET-MAD or PET-OMat) where that lies near the starting structure, and from the starting structure too where the guess goes far. A few collinear magnetic orders are tried wherever a moment survives, and the relaxation keeps the starting symmetry unless such an order lowers it. All this is at 0 K, for perfectly ordered crystals, without zero-point energy, spin–orbit coupling, a Hubbard U or long-range dispersion forces. VASP gives the energies, forces and stresses, and our own optimiser moves the atoms and the cell, with the stress corrected for the finite cutoff."}, "values": {"volume_Å3_per_atom": 8.93, "density_g_per_cm3": 4.26, "formation_energy_eV_per_atom": -2.119, "cohesive_energy_eV_per_atom": 5.97, "band_gap_eV": 1.78, "least_direct_gap_eV": 1.78, "magnetic_order": "antiferromagnetic", "net_spin_moment_μB_per_formula_unit": 0.0, "largest_atomic_spin_moment_μB": 3.94}, "structure": {"cell": {"a": 4.622, "c": 14.481}, "sites": [["Fe", "6b", 0, 0, 0], ["B", "6a", 0, 0, 0.25], ["O", "18e", 0.2978, 0, 0.25]], "relaxed_in": "r²SCAN", "starting_structure": "a measured one from the Crystallography Open Database", "before_relaxation": {"space_group": "R-3c", "cell": {"a": 4.626, "c": 14.493}, "sites": [["Fe", "6b", 0, 0, 0], ["B", "6a", 0, 0, 0.25], ["O", "18e", 0.2981, 0, 0.25]]}}, "measured": ["Measured at an unlisted temperature: a = 4.626 Å and c = 14.493 Å (Diehl, Solid State Communications, 1975; COD 1511131). The relaxed volume is 0.3% smaller. In the measured cell, the relaxed fractional coordinates put every atom within 0.01 Å of its measured place."], "notes_on_the_results": {"notes": ["Relaxed FeBO₃: space group R-3c, 10 atoms in the primitive cell, 8.93 Å³ per atom, 4.26 g/cm³", "Neighbours: Fe has 6 O at 2.03 Å [FeO₆ octahedron]. B has 3 O at 1.38 Å. O has 1 B at 1.38 Å and 2 Fe at 2.03 Å. The shortest Fe–Fe distance is 3.60 Å.", "Formation energy: −2.119 eV per atom, from ferromagnetic bcc Fe (space group Im-3m), α-rhombohedral B (space group R-3m) and O₂ molecules.", "Magnetism: antiferromagnetic, with no net moment. Spins are opposed in all of the Fe–Fe pairs at 3.60 Å and in none at 4.62 Å. The spins form alternating (001) layers, 2.4 Å apart. The moments within atomic spheres, whose radii are about 0.4 of each atom's shortest bond and so grow with it, are Fe ±3.94 μB.", "This is the lowest state found from seven collinear starts. On the structure relaxed from parallel spins, rougher runs with fewer k-points give the states these energies in meV per Fe, by the share of Fe–Fe pairs that are opposed: this order (all at 3.61 Å and none at 4.64 Å), −161; 2/3 at 3.61 Å and 2/3 at 4.64 Å, −108; half at 3.61 Å and 2/3 at 4.64 Å, −92; half at 3.61 Å and none at 4.64 Å, −86; parallel, 0. With each relaxed and with the full k-points, this state lies 165 meV per Fe below parallel spins. The list leaves out further states, from −69 up.", "Band gap (r²SCAN): 1.78 eV, direct, at the zone-boundary point k = (0.5, 0, 0.5). Here k is in the reciprocal axes of the conventional cell."]}, "run_times": {"this_calculation": ["VASP, r²SCAN single point, 12 runs: from 81 s (10 atoms, 108 k-points, light settings) to 12 min (20 atoms, 64 k-points, spin-polarised, light settings) on 4 vCPUs, summing to 67 min.", "VASP, r²SCAN single point (10 atoms, 245 k-points, spin-polarised): 1.8 min on 16 vCPUs (Intel Xeon).", "The learned potential PET-OMat, finite-difference Hessian to precondition DFT's relaxation, 2 runs (10 atoms): 8 to 9 s each on 4 vCPUs (Intel Xeon).", "VASP, r²SCAN relaxation, 2 runs (10 atoms, spin-polarised, 2 steps): 2.3 min (4×4×4 k-mesh) and 3.6 min (100 k-points) on 16 vCPUs.", "VASP, r²SCAN single point with band energies (10 atoms, 245 k-points, bands at 226 k-points, spin-polarised): 11 min on 16 vCPUs (AMD EPYC).", "Together these used 9.5 vCPU-hours."]}}